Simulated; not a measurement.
{"formula": "LiIrF5", "space_group": "C2/c", "property": "relaxed structure and formation energy", "method": {"name": "r²SCAN", "program": "Our DFT code, and our DFT code for spin–orbit coupling, in r²SCAN's locally collinear form", "known_error": "On oxides and halides in our tests, it missed measured formation enthalpies by 0.07 eV per atom and volumes by 1% on average. Its competing phases and elements may have used any of our builds. Put on one zero, their energies agreed within 0.13 meV per atom in nine of ten, but about one magnetic run in fifty ended in another state."}, "notes": ["A learned potential took the relaxation's first steps, and DFT finished it. No distortion of lower symmetry was looked for, except any that an order of spins or orbitals brings, so the crystal may be unstable against one.", "The values with spin–orbit coupling rest on a further run, with no atom moved and the spins started along c. All the others leave it out. In our tests on six compounds, our DFT code and VASP differed by 0.01 eV per atom on average in the coupling's effect on the formation energy.", "The hull is built from a list of measured and predicted phases of these elements, in the same method. Most of those were relaxed by a learned potential and then loosely by DFT, which in a few left the potential's cell as it was.", "In our tests the cohesive energies of 22 transition metals missed by 0.4 eV per atom on average, and a compound carries its elements' errors in proportion.", "A label such as F1 counts that element's sites, in the structure's order.", "The formation energy is relative to bcc Li, fcc Ir and F₂ molecules.", "Our list of phases has no other structure of this formula, so none was compared.", "Its gap is called direct or indirect in the zone of the magnetic cell, which is twice as large as the crystal's primitive cell and folds its bands.", "The magnetic orders were compared without spin–orbit coupling, which is strong on Ir, and can change which is lowest.", "r²SCAN can choose the wrong magnetic order, or give one to a crystal that really has none."], "caution": "Some of these results are doubtful; see the notes after them.", "structure": {"cell": {"a": 8.262, "b": 6.572, "c": 7.43, "beta": 116.47}, "sites": [["Li", "4e", 0, 0.4688, 0.25], ["Ir", "4a", 0, 0, 0], ["F", "4e", 0, 0.8871, 0.25], ["F", "8f", 0.0354, 0.2809, 0.4574], ["F", "8f", 0.2449, 0.4556, 0.8582]], "relaxed_in": "r²SCAN", "before_relaxation": {"source": "a calculated one from the Alexandria database", "space_group": "C2/c", "cell": {"a": 8.407, "b": 6.744, "c": 7.554, "beta": 116.49}, "sites": [["Li", "4e", 0, 0.4613, 0.25], ["Ir", "4a", 0, 0, 0], ["F", "4e", 0, 0.8939, 0.25], ["F", "8f", 0.0313, 0.2795, 0.4592], ["F", "8f", 0.2453, 0.4609, 0.8601]]}}, "values": {"formation_energy_eV_per_atom": -2.099, "energy_above_hull_meV_per_atom": 18, "cohesive_energy_eV_per_atom": 3.97, "band_gap_eV": 0.7, "gap_is_direct": true, "least_direct_gap_eV": 0.7, "density_g_per_cm3": 5.41, "volume_Å3_per_atom": 12.9, "magnetic_order": "antiferromagnetic", "kind_of_order_is_decided_in_this_method": true, "net_moment_μB_per_formula_unit": 0.0, "formation_energy_with_spin_orbit_eV_per_atom": -2.128, "band_gap_with_spin_orbit_eV": 0.74, "dimensions_of_bonding": 3, "is_polar": false, "nearest_neighbours_Å": {"Li–F": 1.88, "Ir–F": 1.91}, "neighbours": {"Li": "5 F (2 at 1.88, 2 at 1.89 and 1 at 2.75 Å) [2 more F at 2.84 Å]", "Ir": "6 F (2 at 1.91, 2 at 1.92 and 2 at 2.00 Å) [IrF₆ octahedron, angles 82 to 98°]", "F1": "2 Ir at 2.00 Å (136° apart) and 1 Li at 2.75 Å", "F2": "1 Li at 1.89 Å and 1 Ir at 1.92 Å", "F3": "1 Li at 1.88 Å and 1 Ir at 1.91 Å"}, "shortest_distances_of_other_pairs_Å": {"Li–Ir": 3.6, "Ir–Ir": 3.72, "Li–Li": 3.74}, "lowest_mixture_of_other_formulas": [{"formula": "Li2IrF6", "space_group": "P4_2/mnm", "share_of_atoms": 0.429, "formation_energy_eV_per_atom": -2.399, "structure_is_by_analogy": true}, {"formula": "LiIrF6", "space_group": "R-3", "share_of_atoms": 0.381, "formation_energy_eV_per_atom": -2.093, "structure_is_from": "the Materials Project"}, {"formula": "IrF3", "space_group": "R-3c", "share_of_atoms": 0.191, "formation_energy_eV_per_atom": -1.534, "structure_is_from": "the Materials Project"}], "energy_above_that_mixture_meV_per_atom": 18}, "notes_on_the_results": {"notes": ["Through its 5 F, Li shares corners with 6 Ir. Through its 6 F, Ir shares corners with 6 Li and 2 Ir (Ir–F–Ir 136°).", "The relaxed crystal is itself among the listed phases, one from Alexandria.", "Without a U, the gap in r²SCAN of a compound with moments on an open d shell can be several times too narrow.", "Spin–orbit coupling takes its largest spin moment from 0.50 to 0.33 μB.", "The two runs' gaps are 0.77 eV with the coupling and 0.72 eV without it, and the gap that is given adds that change to the ground state's own. With the coupling, single spins ended up to 23° from their starting order and axis, so its changes include that.", "With spin–orbit coupling, Ir's spin density can point many ways within each atom, and r²SCAN has no unique form for that. The run with it takes the locally collinear form, which follows the spin's direction at each point. The gap and Ir's spin can depend strongly on that choice, and on the code. The projected form, which is our DFT code's default and takes only the spin along one axis, tends to give narrower gaps, and the multicollinear form wider ones. None is known to be the most accurate. We haven't tested this form's energies or densities of states against another code."]}, "run_times": {"relaxation_and_ground_state": ["The learned potential PET-MAD, first guess at the structure, which DFT may not use (14 atoms): 14 s on 4 vCPUs (Intel Xeon).", "Our DFT code, r²SCAN single point, 2 runs (14 atoms): 13 s (128 k-points, light settings) and 23 s (60 k-points, spin-polarised) on 4 vCPUs (Intel Xeon).", "Our DFT code, r²SCAN single point, 12 runs (spin-polarised): from 8 s (28 atoms, 64 k-points, light settings) to 30 s (28 atoms, 120 k-points) on 16 vCPUs, summing to 3.4 min.", "Our DFT code, r²SCAN relaxation (14 atoms, 120 k-points, spin-polarised, 5 steps): 14 s on 16 vCPUs (Intel Xeon).", "Our DFT code, r²SCAN single point with band energies, 3 runs (28 atoms, 120 k-points, spin-polarised): from 37 s (bands at 10 k-points) to 47 s (bands at 129 k-points) on 16 vCPUs (Intel Xeon), summing to 2.1 min.", "Our DFT code, r²SCAN single point with band energies (28 atoms, 36 k-points, bands at 14 k-points, spin-polarised): 39 s on 16 vCPUs (Intel Xeon).", "Our DFT code, r²SCAN+SOC single point with band energies (28 atoms, 36 k-points, bands at 14 k-points, with a search for the band edges over many further k-points): 3.5 min on 16 vCPUs (Intel Xeon).", "Together these used 2.7 vCPU-hours."]}}